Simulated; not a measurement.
{"formula": "Au2O(SeO3)2", "space_group": "Pba2", "property": "doping limits", "method": {"name": "r²SCAN+rVV10 supercells of the charged native defects, at one k-point, corrected for their size, and set against HSE06's band edges", "program": "VASP 6.6.1, with our DFT code for the band edges and the permittivity, and pydefect 0.10.1 for the correction", "known_error": "Where two crystals' limits differed by 0.75 eV or more, the one with the lower value had reached the higher measured carrier density in 26 of 26 p-type pairs, mostly against three oxides, and 36 of 47 n-type ones, and in wide gaps the limits can be too hopeful by 0.7 eV or more."}, "notes": ["A limit is the Fermi level at which the first of these native defects costs nothing, and says nothing of whether a dopant dissolves or is shallow.", "The remaining notes are on the crystal's structure and ground state.", "In our tests on compounds of Rh, Ir, Pd, Pt or Au with oxygen or a halogen, the gap in r²SCAN+rVV10 was typically 30 to 50% narrower than HSE06's, which may itself be too wide."], "caution": "Some of these results are doubtful; see the notes after them.", "values": {"host_band_gap_eV": 3.0, "p_type_limit_above_valence_band_eV": null, "n_type_limit_below_conduction_band_eV": -0.45, "growth_for_these_limits": "the one that needs the least gas", "are_only_lower_bounds": true}, "structure": {"cell": {"a": 6.911, "b": 11.419, "c": 3.977}, "sites": [["Au", "4c", 0.1927, 0.0645, 0], ["Se", "4c", 0.1059, 0.3271, 0.2644], ["O", "2a", 0, 0, 0.6879], ["O", "4c", 0.0324, 0.2107, 0.0148], ["O", "4c", 0.1223, 0.6247, 0.3614], ["O", "4c", 0.1587, 0.4173, 0.9298]], "relaxed_in": "r²SCAN+rVV10", "starting_structure": "a calculated one from the Materials Project"}, "ground_state": {"method": "r²SCAN+rVV10", "program": "our DFT code", "energy_above_hull_meV_per_atom": 5, "magnetic_order": "none"}, "notes_on_the_results": {"notes": ["The limits are from vacancies of Au, Se and O; the vacancy of a whole SeO₃ ion; interstitial Au, Se and O; the antisites O on Se, O on Au, Se on O, Se on Au, Au on O and Au on Se. Of the sites of O, only three were calculated. Net charges are in brackets, with any spin. With its electrons paired, each is taken at its usual charges, or, if it has none, at growing charges of both signs, up to one that is too great for it, and beyond 4 only as far as its ions' full charges lead. Unpaired electrons are tried where one of those states has a level for them. A listed state needn't be the defect's stable one anywhere in the gap, and at a high charge may include carriers that the host traps beside it. No molecular ion was calculated as an interstitial. The supercell has 88 atoms, and its images lie 10.5 Å apart. There, at one mean-value k-point, away from Γ, VASP relaxed 105 defect structures with PBEsol, and then, with r²SCAN+rVV10, each defect's best at each charge that it held. A relaxation stops, often at its first step in the second functional, once it is predicted to gain under 4 meV more in the first or 8 meV in the second, and that gain is counted. One that runs out of steps may have up to 50 meV left. The size correction (after Kumagai and Oba) uses a static permittivity of 4.3 to 9.6 by axis.", "Aligned by the mean electrostatic potential, HSE06's valence-band top lies 0.88 eV below r²SCAN+rVV10's, and its conduction-band bottom 0.48 eV above r²SCAN+rVV10's, whose gap is 1.64 eV with the supercell's settings. These values leave out spin–orbit coupling, which widens the ground state's gap by 0.03 eV. In compounds of Au, HSE06's gap may err either way, and the limits with it, which we haven't checked. The chemical potentials are bounded by the crystal's competing phases, calculated in our DFT code with r²SCAN+rVV10 at 0 K, and by O₂ at 1000 K and 1 bar, with free energies from CODATA and the NIST-JANAF tables. Any lower form of its own formula is ignored. These energies put the crystal 5 meV per atom above its competing phases of other formulas, which is within the functional's error, so it is taken as level with them, which narrows the chemical potentials' range or fixes them.", "p-type limit: not settled, since a calculation gave no energy for interstitial Se (4+) and Se on Au (3+), which might pin first. The structures that did settle put it at 0.18 eV or more, counted from the valence-band top into the gap. With the Fermi level at that value, interstitial Au (2+, spin 1/2) costs nothing. This is with chemical potentials, counted from the elements at 0 K, of 0.00 eV for Au, −1.79 eV for Se and −0.29 eV for O, in equilibrium with elemental Au, solid Au₂O₃ from the Materials Project and solid Au₂(Se₂O₅)(SeO₃)₂ from the Materials Project. By these energies the crystal can't form from O₂ at 1000 K and 1 bar (−1.10 eV for O), so the growth that needs the least of that gas is taken, whether or not it is the best. For p-type doping it is usually the worst.", "In that growth, with the Fermi level at the valence-band top, the formation energies, in the order in which the donors would pin it, are −0.36 eV for interstitial Au (2+, spin 1/2), 0.07 eV for Au on O (+), 0.07 eV for interstitial Au (+), 0.19 eV for Se on Au (+), 1.93 eV for Se on O (2+), 4.52 eV for the SeO₃ vacancy (2+), 2.93 eV for Se on O (+, spin 1/2) and 5.16 eV for the SeO₃ vacancy (+, spin 1/2). Interstitial Au (2+, spin 1/2) has 4 O at 2.21 to 2.48 Å and 1 Se at 2.51 Å.", "n-type limit: −0.45 eV, counted from the conduction-band bottom into the gap, and so inside the band. Only with the Fermi level there would the Au vacancy (3−) cost nothing. In a gap this wide, the error in that edge leaves it open whether n-type doping is hindered. This is in the same growth.", "In that growth, with the Fermi level at the conduction-band bottom, the formation energies, in the order in which the acceptors would pin it, are 1.34 eV for the Au vacancy (3−), 0.97 eV for O on Au (2−, spin 1/2), 1.05 eV for the Au vacancy (2−, spin 1/2), 1.26 eV for interstitial O (2−), 2.00 eV for O on Au (3−), 1.42 eV for Au on O (2−, spin 1/2), 2.43 eV for Au on Se (3−), 1.73 eV for Au on Se (2−, spin 1/2), 1.85 eV for the Se vacancy (2−), 2.89 eV for the Se vacancy (3−, spin 1/2), 2.90 eV for Au on O (3−), 4.69 eV for the Se vacancy (4−), 2.60 eV for O on Se (2−), 1.42 eV for Au on O (−, spin 1), 1.79 eV for Au on Se (−), 1.81 eV for O on Au (−), 2.54 eV for Se on O (−, spin 1/2), 2.58 eV for the Se vacancy (−, spin 1/2) and 2.61 eV for O on Se (−, spin 1/2). Where a defect costs more at a greater charge, by these energies it never takes that charge with the Fermi level in the gap. Around the Au vacancy (3−), its 4 nearest O (at first 1.96 to 2.04 Å away) move by up to 0.7 Å outwards.", "The O vacancy (2+), the O vacancy (+), interstitial Se (6+), interstitial Se (5+), interstitial Au (3+), O on Se (2+), O on Se (+), O on Au (+), Se on O (4+), Se on O (3+), Au on O (3+) and Au on O (2+) are left out, since each doesn't hold that charge here, and takes electrons from the valence band or from distant atoms. O on Se (4−), O on Se (3−), O on Au (5−), O on Au (4−) and Se on O (2−) are left out, since each doesn't hold that charge here, and gives electrons to the conduction band or to distant atoms. Whether a defect holds a charge was tested only in PBEsol or r²SCAN, so a state that is left out might be held with the Fermi level between r²SCAN's band edge and HSE06's. The n-type limit lies beyond r²SCAN's own band edge, so such a state could pin the Fermi level sooner. One of the runs for Au on O (3+) gave no usable energy, so a cheaper form may have been missed. A hole or an electron in a wide orbital that is made of a band's own states is taken to move with that band's edge from r²SCAN to HSE06. The formation energies above include that change, which is 1.76 eV for the SeO₃ vacancy (2+), 1.76 eV for the SeO₃ vacancy (+, spin 1/2), 0.95 eV for the Se vacancy (4−), 0.48 eV for Se on O (−, spin 1/2) and 0.95 eV for Au on O (3−).", "A separate study of the O vacancy found a state at a charge of −2 that isn't counted here. In the same growth it would put the n-type limit at −0.06 eV, so the one that is given may be too hopeful."]}, "run_times": {"this_property": ["Our DFT code, r²SCAN single point, 2 runs (22 atoms): 20 s (30 k-points) and 49 s (120 k-points) on 4 vCPUs (AMD EPYC).", "Our DFT code, r²SCAN single point with band energies (22 atoms, 30 k-points, bands at 72 k-points): 19 s on 16 vCPUs (AMD EPYC).", "Our DFT code, r²SCAN single point with band energies, 3 runs (22 atoms): from 22 s (30 k-points, bands at 8 k-points) to 32 s (30 k-points, bands at 26 k-points) on 4 vCPUs (AMD EPYC), summing to 81 s.", "Our DFT code, HSE06 single point with band energies (22 atoms, 30 k-points, bands at 2 k-points): 1.9 min on 16 vCPUs (AMD EPYC).", "Our DFT code, r²SCAN DFPT Γ-point phonons, permittivity and Born charges with their ground state (22 atoms, 48 k-points, further k-points of its own for the field's response): 12 min on 4 vCPUs (Intel Xeon Platinum 8124M).", "pydefect, finite-size charge corrections, 131 runs: 2 to 4 s each on 4 vCPUs (AMD EPYC), summing to 6.3 min.", "Its runs, timed or not, include those on the perfect crystal, and any on an element, but not those behind its hull of competing phases."]}}